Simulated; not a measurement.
{"formula": "Nb2OF8", "space_group": "P2/c", "property": "point defect", "of": {"defect": "W on Nb's site", "site": ["Nb", "4g", 0.422, 0.2376, 0.6197]}, "method": {"name": "r²SCAN+rVV10 supercell at one k-point, searched from several starting structures in PBEsol, corrected for its size, and set against HSE06's band edges", "program": "VASP 6.6.1, with our DFT code for the band edges and the permittivity, and pydefect 0.10.1 for the correction"}, "notes": ["Charges from +1 to −1 were calculated, in a supercell of 88 atoms whose images lie 9.9 Å apart. There, at one mean-value k-point, away from Γ, VASP relaxed eleven defect structures with PBEsol, and then, with r²SCAN+rVV10, the best at each charge that the defect held. A relaxation stops, often at its first step in the second functional, once it is predicted to gain under 4 meV more in the first or 8 meV in the second, and that gain is counted. One that runs out of steps may have up to 50 meV left. The size correction (after Kumagai and Oba) uses a static permittivity of 5.1 to 8.0 by axis. Of two sites it is on the one that is lowest at a charge of +1, by 0.18 eV in PBEsol. Its other charges were started only there, and on another site its levels may differ.", "Each charge's spin was chosen at a k-point that splits degenerate levels, and in PBEsol unless another came close there, so a higher one may be the true one. Only the nearest neighbours are listed, so longer bonds may be left out.", "Spin–orbit coupling is left out, though it is strong in the 5d shell of W, so any level or spin that involves that shell is less sure.", "The remaining notes are on the crystal's structure and ground state.", "In a wide-gap oxide of Ti, V, Nb, Ta, Mo or W, the gap in r²SCAN+rVV10 is typically 0 to 15% below the measured edge of absorption, by our tests."], "caution": "Some of these results are doubtful; see the notes after them.", "values": {"stable_charges": null, "transition_levels": null}, "structure": {"cell": {"a": 8.514, "b": 4.965, "c": 15.336, "beta": 105.94}, "sites": [["Nb", "4g", 0.036, 0.0937, 0.1538], ["Nb", "4g", 0.422, 0.2376, 0.6197], ["O", "4g", 0.2048, 0.06, 0.6277], ["F", "2e", 0, 0.8149, 0.25], ["F", "2f", 0.5, 0.9249, 0.25], ["F", "4g", 0.0197, 0.4261, 0.0987], ["F", "4g", 0.1374, 0.069, 0.9286], ["F", "4g", 0.1485, 0.2335, 0.2775], ["F", "4g", 0.3273, 0.3804, 0.5074], ["F", "4g", 0.3518, 0.5175, 0.682], ["F", "4g", 0.3656, 0.3508, 0.8595], ["F", "4g", 0.4642, 0.105, 0.081]], "relaxed_in": "r²SCAN+rVV10", "starting_structure": "a calculated one from the Materials Project"}, "ground_state": {"method": "r²SCAN+rVV10", "program": "our DFT code", "energy_above_hull_meV_per_atom": 42, "magnetic_order": "none"}, "notes_on_the_results": {"notes": ["The band edges are HSE06's, by our DFT code, 6.4 eV apart. Aligned by the mean electrostatic potential, HSE06's valence-band top lies 0.87 eV below r²SCAN+rVV10's, and its conduction-band bottom 0.43 eV above r²SCAN+rVV10's, whose gap is 5.08 eV with the supercell's settings. Unless it is said below, a deep level stays put while those edges move, so its depth changes by that edge's shift.", "The defect's levels aren't settled, since at a charge of −1 a run didn't finish or didn't settle.", "The study goes on without counting those runs of the defect, so none of the numbers below is settled. As the Fermi level rises through the gap, the defect's charge goes from +1 to 0, then −1. (+1/0) lies 4.40 eV above the valence-band top and 1.98 eV below the conduction-band bottom. (0/−1) lies 6.07 eV above the valence-band top and 0.31 eV below the conduction-band bottom. A missing state could only deepen the donor level.", "At a charge of +1, it has 5 F at 1.81 to 1.93 Å and 1 O at 1.89 Å, where Nb had 5 F at 1.83 to 2.09 Å and 1 O at 2.08 Å. At a charge of 0, with one unpaired electron and 81% of the atoms' spin on one W and one Nb, it has 5 F at 1.85 to 2.03 Å and 1 O at 1.94 Å, where Nb had 5 F at 1.83 to 2.09 Å and 1 O at 2.08 Å. At a charge of −1, it has 5 F at 1.85 to 2.03 Å and 1 O at 1.92 Å, where Nb had 5 F at 1.83 to 2.09 Å and 1 O at 2.08 Å.", "Formation energy, not settled: −1.17 eV with the Fermi level in mid-gap (−4.36 eV at the valence-band top and −0.26 eV at the conduction-band bottom), under the conditions of growth that favour the defect most, with chemical potentials, counted from the elements at 0 K, of −0.27 eV for W and −3.16 eV for Nb, in equilibrium with solid NbF₅ from the Materials Project, solid NbOF₃ from our own calculations, solid WO₂ from the Materials Project and solid W₅O₁₂F₃ (structure by analogy). Where the energy is below zero, the defect would form until it had moved the Fermi level. These energies put the crystal 42 meV per atom above its competing phases of other formulas, so it is taken as level with them, which narrows the chemical potentials' range or fixes them.", "At a charge of 0 the defect can capture a hole from the valence-band top, which frees 4.40 eV. Its luminescence isn't settled, since its levels aren't, so these numbers are only for information. The atoms then move, by 2.0 amu^½ Å in mass-weighted distance, and give 0.88 eV to phonons, so the emission peaks at 3.52 eV. Of that relaxation, 0.37 eV is the correction for the cell's size, mostly for the ions' polarisation beyond it. The motion and its forces are only those within the cell. By the forces that set off that motion, the phonons' mean energy is 76 meV, and so the Huang–Rhys factor is 12. That makes the band 0.61 eV wide at half its height in the cold, and 0.64 eV at 300 K. The two states' parabolas cross 3.5 eV up, which is the classical barrier to capture without light. Any error in HSE06's gap passes into these energies.", "At a charge of −1 at least one starting structure didn't settle, or rearranged the whole cell, and is left out. Where W has a partly filled d or f shell, its levels are less sure, since r²SCAN misplaces such a shell.", "The remaining notes are on the crystal's structure and ground state.", "The crystal's relaxation moved far from the starting structure."], "on_the_method": {"known_error": "Twenty donors' levels were 0.15 eV from measured ones on average, but the seven deeper than 0.1 eV were 0.4 off and the worst 1.4; formation energies were 0.5 eV off for Schottky and Frenkel pairs, nearly all in halides, and a like calculation of neutral oxygen vacancies was 0.8 eV off."}}, "run_times": {"this_property": ["Our DFT code, r²SCAN single point (44 atoms, 18 k-points): 27 s on 4 vCPUs (Intel Xeon 6975P-C).", "Our DFT code, r²SCAN single point (44 atoms, 64 k-points): 20 s on 16 vCPUs (AMD EPYC).", "Our DFT code, r²SCAN single point with band energies, 4 runs (44 atoms): from 12 s (18 k-points, bands at 11 k-points) to 29 s (18 k-points, bands at 60 k-points) on 16 vCPUs, summing to 83 s.", "Our DFT code, HSE06 single point with band energies (44 atoms, 8 k-points, bands at 2 k-points): 2.2 min on 16 vCPUs (AMD EPYC).", "Our DFT code, r²SCAN DFPT Γ-point phonons, permittivity and Born charges with their ground state (44 atoms, 18 k-points, further k-points of its own for the field's response): 3.5 min on 16 vCPUs (Intel Xeon).", "pydefect, finite-size charge corrections, 12 runs: 2 to 3 s each on 4 vCPUs (AMD EPYC), summing to 29 s.", "Its runs, timed or not, include those on the perfect crystal, and any on an element, but not those behind its hull of competing phases."]}}